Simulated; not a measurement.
{"material": "NbH₂ on ZnO(10-10)", "family": "contacts to zinc oxide and gallium oxide", "design": {"semiconductor": "ZnO", "face": "(10-10)", "contact": "NbH2"}, "name": "NbH₂ on ZnO(10-10)", "semiconductor": "ZnO", "semiconductor_face": "(10-10)", "contact": "NbH2", "contact_structure": "relaxed from COD 9009022", "contact_space_group": "Fm-3m", "spin": "none, so any magnetic order is left out", "terminating_element": null, "segregated_element": null, "method": "Periodic cells of alternating semiconductor and contact, each with two interfaces and its own orientation of the contact, which takes the strain. The learned potential PET-MAD chose each cell's endings and arrangement. Our DFT code then relaxed all but the semiconductor's middle in r²SCAN (PAW, 480 eV). A barrier joins r²SCAN's Fermi level to the bulk's HSE06 band edges through the electrostatic potential in that middle, with spin–orbit coupling in the valence edge. It and the interface energy are means of the cell's two interfaces. The interface energy is against the bulk semiconductor and the strained contact, whose strain energy is the learned potential's, at the chemical potentials given, which are in the middle of any range that is left free, and against the pure element for any added atoms. That with no reservoir has each cell at the potentials that favour it least, of those that the two crystals allow. A relaxation has settled once its forces are under 0.12 eV/Å and the next step promises under 0.03 eV, or once they are under 0.35 eV/Å and two steps have gained under 0.03 eV.", "check_against_measurements": {"summary": "This method failed its comparison with measurements on such contacts. Against published electron barriers of 28 contacts on ZnO and β-Ga₂O₃, it was 0.57 eV off (root mean square), and 0.28 eV too low on average. The difference between two contacts was 0.75 eV off, which is worse than the 0.25 eV of predicting none, as it makes barriers vary with the metal far more than measured ones do. Compounds and interface energies are unchecked. That comparison came before the search was made to favour stoichiometric faces, and a rerun of most of its cases was still worse than predicting none. The calculated gaps of ZnO and β-Ga₂O₃ are only 2.50 and 4.19 eV, against a measured 3.35 (as quoted in Allen's thesis, University of Canterbury, 2008) and 4.88 (as quoted by Mock et al., Physical Review B 96, 245205, 2017), so hole barriers are probably too low. So these values are this method's, and aren't known to be a real contact's.", "properties": {}}, "notes": ["every interface is clean and at 0 K; the search lets the outer 3 to 4 Å of each crystal mix, which for a reactive metal can take up most or all of the contact, as that may be only 11 Å thick", "the search is short and can miss the lowest arrangement, and the barriers have no image lowering or band bending", "the k-mesh is shifted to leave out the zone's centre, so states at a band's very edge aren't sampled; a negative barrier means that the Fermi level lies in the band, and its size is rough", "VASP supplied the band edges' small steps from the k-mesh to the true extrema, and the spin–orbit shift", "in choosing the cells, any more or less O than a stoichiometric face has was priced at whichever end of the semiconductor's range of chemical potentials favours it least"], "caution": "Some of these results are doubtful; see the notes after them.", "electron_barrier_eV": -0.03, "hole_barrier_eV": 2.53, "hse06_band_gap_eV": 2.5, "interface_energy_J_per_m2": 0.93, "interface_energy_with_no_reservoir_J_per_m2": 0.99, "values_are": "means over the cells", "cells_without_a_result": 0, "barrier_standard_error_eV": 0.19, "barrier_standard_error_is": "from the 0.27 eV by which such a contact's cells usually scatter", "chemical_potentials_against_the_elements_eV": {"Zn": -1.64, "O": -1.64, "Nb": -0.41, "H": -0.2}, "cells": [{"contact_face": "(311)", "contact_strains_percent": [0.7, -2.0], "area_angstrom2": 67.7, "formula": "H71Nb36O68Zn68", "electron_barrier_eV": -0.03, "hole_barrier_eV": 2.53, "interface_energy_J_per_m2": 0.95, "k_mesh": [4, 4, 1], "largest_force_eV_per_angstrom": 0.082, "relaxation_settled": true, "thickest_mixed_layer_angstrom": 0.0, "contact_atoms": 107, "contact_atoms_over_3.6_angstrom_from_the_semiconductors": 62, "structure_from_the_learned_potential": {"lattice_angstrom": [[6.478, 0.0, 0.0], [0.0, 10.451, 0.0], [0.333, 2.387, 36.512]], "species": ["H", "H", "H", "H", "Nb", "Nb", "Nb", "Nb", "H", "H", "H", "H", "H", "H", "H", "H", "Nb", "Nb", "Nb", "Nb", "H", "H", "H", "H", "H", "H", "H", "H", "Zn", "Zn", "Zn", "Zn", "O", "O", "O", "O", "O", "O", "O", "O", "Zn", "Zn", "Zn", "Zn", "O", "O", "O", "O", "Zn", "Zn", "Zn", "Zn", "O", "O", "O", "O", "Zn", "Zn", "Zn", "Zn", "Zn", "O", "Zn", "O", "Zn", "O", "Zn", "O", "Zn", "O", "Zn", "O", "Zn", "O", "Zn", "O", "Zn", "O", "Zn", "O", "Zn", "O", "Zn", "O", "Zn", "O", "Zn", "O", "Zn", "O", "Zn", "O", "Zn", "O", "Zn", "O", "Zn", "O", "Zn", "O", "Zn", "O", "Zn", "O", "Zn", "O", "Zn", "O", "Zn", "O", "Zn", "O", "Zn", "O", "Zn", "O", "Zn", "O", "Zn", "O", "Zn", "O", "Zn", "O", "Zn", "Zn", "Zn", "Zn", "O", "O", "O", "O", "Zn", "Zn", "Zn", "Zn", "O", "O", "O", "O", "Zn", "Zn", "O", "O", "O", "O", "Zn", "Zn", "Zn", "Zn", "Zn", "Zn", "O", "O", "O", "O", "O", "O", "O", "O", "Zn", "Zn", "Zn", "Zn", "H", "Nb", "Nb", "Nb", "Nb", "H", "H", "H", "H", "H", "H", "Nb", "Nb", "Nb", "Nb", "H", "H", "H", "H", "H", "H", "H", "H", "Nb", "Nb", "Nb", "Nb", "H", "H", "H", "H", "H", "H", "H", "H", "Nb", "Nb", "Nb", "Nb", "H", "H", "H", "H", "H", "H", "H", "H", "Nb", "Nb", "Nb", "Nb", "H", "H", "H", "H", "H", "H", "H", "H", "Nb", "Nb", "Nb", "Nb", "H", "H", "H", "H", "H", "H", "H", "H", "Nb", "Nb", "Nb", "Nb", "H", "H", "H", "H"], "cartesian_positions_angstrom": [[5.554, 1.626, -14.015], [2.315, 1.626, -14.015], [0.934, 6.85, -14.029], [4.173, 6.85, -14.029], [2.393, 10.173, -13.573], [5.632, 10.174, -13.573], [4.093, 4.95, -13.57], [0.855, 4.95, -13.57], [3.776, 3.067, -13.275], [0.537, 3.067, -13.276], [5.948, 8.284, -13.294], [2.709, 8.282, -13.296], [0.796, 9.671, -12.587], [4.035, 9.671, -12.587], [5.692, 4.453, -12.578], [2.453, 4.452, -12.578], [5.346, 2.525, -12.246], [2.107, 2.524, -12.246], [1.136, 7.748, -12.254], [4.375, 7.748, -12.254], [2.185, 0.624, -11.85], [5.423, 0.625, -11.849], [4.28, 5.854, -11.846], [1.042, 5.854, -11.846], [6.009, 7.175, -11.526], [3.716, 1.947, -11.524], [2.771, 7.174, -11.526], [0.478, 1.947, -11.524], [4.784, 5.242, -10.265], [1.545, 5.242, -10.265], [1.689, 10.466, -10.264], [4.928, 10.466, -10.264], [5.11, 3.294, -10.259], [1.364, 8.518, -10.264], [1.871, 3.293, -10.259], [4.604, 8.518, -10.264], [0.082, 0.608, -9.318], [6.391, 5.833, -9.318], [3.152, 5.834, -9.318], [3.32, 0.608, -9.318], [0.231, 2.59, -9.33], [3.47, 2.59, -9.33], [6.244, 7.815, -9.335], [3.005, 7.815, -9.335], [3.31, 3.22, -7.488], [3.165, 8.444, -7.491], [6.404, 8.445, -7.492], [0.071, 3.22, -7.488], [0.026, 10.424, -7.428], [6.448, 5.199, -7.428], [3.209, 5.199, -7.428], [3.265, 10.423, -7.429], [4.884, 0.616, -6.535], [1.59, 5.842, -6.534], [4.829, 5.842, -6.534], [1.645, 0.616, -6.535], [1.687, 2.596, -6.528], [1.55, 7.822, -6.53], [4.788, 7.822, -6.53], [4.926, 2.596, -6.528], [4.859, 0.001, -4.647], [4.853, 8.472, -4.686], [4.857, 5.227, -4.647], [4.864, 3.247, -4.685], [1.62, 0.001, -4.647], [1.614, 8.472, -4.686], [1.618, 5.227, -4.647], [1.625, 3.247, -4.685], [3.239, 7.846, -3.74], [3.239, 5.866, -3.74], [3.239, 2.62, -3.74], [3.239, 0.64, -3.74], [6.478, 7.846, -3.74], [6.478, 5.866, -3.74], [6.478, 2.62, -3.74], [6.478, 0.64, -3.74], [6.478, 0.008, -1.87], [6.478, 8.479, -1.87], [6.478, 5.233, -1.87], [6.478, 3.253, -1.87], [3.239, 0.008, -1.87], [3.239, 8.479, -1.87], [3.239, 5.233, -1.87], [3.239, 3.253, -1.87], [4.858, 7.846, -0.935], [4.858, 5.866, -0.935], [4.858, 2.62, -0.935], [4.858, 0.64, -0.935], [1.619, 7.846, -0.935], [1.619, 5.866, -0.935], [1.619, 2.62, -0.935], [1.619, 0.64, -0.935], [1.619, 0.008, 0.935], [1.619, 8.479, 0.935], [1.619, 5.233, 0.935], [1.619, 3.253, 0.935], [4.858, 0.008, 0.935], [4.858, 8.479, 0.935], [4.858, 5.233, 0.935], [4.858, 3.253, 0.935], [6.478, 7.846, 1.87], [6.478, 5.866, 1.87], [6.478, 2.62, 1.87], [6.478, 0.64, 1.87], [3.239, 7.846, 1.87], [3.239, 5.866, 1.87], [3.239, 2.62, 1.87], [3.239, 0.64, 1.87], [3.239, 0.008, 3.74], [3.239, 8.479, 3.74], [3.239, 5.233, 3.74], [3.239, 3.253, 3.74], [6.478, 0.008, 3.74], [6.478, 8.479, 3.74], [6.478, 5.233, 3.74], [6.478, 3.253, 3.74], [1.621, 7.838, 4.643], [1.618, 5.859, 4.694], [1.618, 2.616, 4.641], [1.62, 0.636, 4.684], [4.86, 7.838, 4.644], [4.855, 5.858, 4.695], [4.857, 2.616, 4.642], [4.859, 0.636, 4.684], [1.634, 10.436, 6.525], [4.87, 10.435, 6.525], [1.598, 5.217, 6.544], [4.826, 5.218, 6.547], [1.589, 3.238, 6.526], [4.826, 3.238, 6.527], [1.67, 8.458, 6.531], [4.904, 8.457, 6.534], [6.447, 2.593, 7.404], [3.207, 2.597, 7.409], [0.051, 7.812, 7.416], [3.287, 7.805, 7.422], [0.014, 0.613, 7.483], [3.252, 0.616, 7.488], [6.45, 5.835, 7.508], [3.208, 5.829, 7.531], [0.044, 10.401, 9.312], [3.279, 10.399, 9.316], [6.383, 3.222, 9.299], [3.14, 3.226, 9.305], [0.173, 8.439, 9.31], [3.402, 8.437, 9.315], [6.397, 5.202, 9.354], [3.142, 5.205, 9.396], [4.764, 2.574, 10.141], [1.526, 2.578, 10.153], [5.03, 7.789, 10.183], [1.788, 7.779, 10.203], [4.905, 0.595, 10.275], [1.664, 0.597, 10.278], [4.769, 5.836, 10.333], [1.512, 5.83, 10.363], [4.501, 3.258, 12.01], [1.232, 3.256, 12.016], [5.623, 8.439, 12.04], [2.393, 8.445, 12.047], [4.8, 0.132, 12.137], [1.548, 0.121, 12.137], [1.031, 5.478, 12.267], [4.698, 5.468, 12.27], [2.837, 4.928, 12.861], [6.098, 3.067, 13.261], [2.858, 2.98, 13.298], [3.974, 8.153, 13.313], [0.728, 8.149, 13.327], [2.763, 1.05, 13.632], [6.003, 1.126, 13.652], [1.217, 2.586, 14.396], [4.476, 2.589, 14.397], [2.387, 7.676, 14.377], [5.623, 7.691, 14.383], [2.766, 5.816, 14.533], [6.004, 5.835, 14.583], [4.386, 0.691, 14.68], [1.143, 0.686, 14.686], [4.321, 9.19, 14.911], [1.084, 9.19, 14.918], [6.075, 3.915, 14.993], [2.834, 3.901, 15.002], [1.163, 5.476, 15.655], [4.368, 5.478, 15.654], [2.768, 0.239, 15.731], [6.005, 0.249, 15.737], [2.718, 8.753, 15.964], [5.955, 8.762, 15.976], [4.444, 3.558, 16.08], [1.203, 3.556, 16.079], [2.714, 6.811, 16.323], [5.953, 6.822, 16.344], [4.433, 1.639, 16.437], [1.191, 1.638, 16.438], [2.822, 3.112, 17.093], [6.061, 3.116, 17.099], [4.339, 8.335, 17.017], [1.105, 8.335, 17.016], [2.811, 1.197, 17.43], [6.05, 1.201, 17.438], [4.33, 6.419, 17.381], [1.093, 6.419, 17.38], [1.14, 4.518, 17.79], [4.38, 4.519, 17.791], [2.787, 9.715, 17.724], [6.026, 9.72, 17.73], [4.435, 0.744, 18.457], [1.199, 0.743, 18.457], [5.949, 5.991, 18.428], [2.71, 5.985, 18.425], [4.401, 9.267, 18.754], [1.163, 9.267, 18.755], [5.996, 4.07, 18.794], [2.757, 4.065, 18.791], [2.83, 2.143, 19.163], [6.069, 2.149, 19.168], [4.331, 7.348, 19.122], [1.089, 7.348, 19.122], [6.024, 8.823, 19.786], [2.785, 8.82, 19.784], [1.139, 3.595, 19.819], [4.377, 3.596, 19.82], [5.943, 6.917, 20.163], [2.704, 6.913, 20.158], [1.216, 1.68, 20.186], [4.454, 1.68, 20.186], [4.486, 10.202, 20.492], [1.247, 10.202, 20.492], [5.907, 5.002, 20.523], [2.669, 4.998, 20.52], [1.083, 6.447, 21.165], [4.32, 6.447, 21.165], [2.838, 1.207, 21.173], [6.077, 1.209, 21.174], [1.036, 4.524, 21.546], [4.274, 4.525, 21.546], [2.878, 9.736, 21.519], [6.117, 9.738, 21.52], [6.046, 7.825, 21.884], [2.807, 7.822, 21.88], [1.109, 2.608, 21.893], [4.348, 2.608, 21.893]]}, "structure_relaxed_in_r2scan": {"lattice_angstrom": [[6.478, 0.0, 0.0], [0.0, 10.451, 0.0], [0.309, 2.274, 36.518]], "species": ["H", "H", "H", "H", "Nb", "Nb", "Nb", "Nb", "H", "H", "H", "H", "H", "H", "H", "H", "Nb", "Nb", "Nb", "Nb", "H", "H", "H", "H", "H", "H", "H", "H", "Zn", "Zn", "Zn", "Zn", "O", "O", "O", "O", "O", "O", "O", "O", "Zn", "Zn", "Zn", "Zn", "O", "O", "O", "O", "Zn", "Zn", "Zn", "Zn", "O", "O", "O", "O", "Zn", "Zn", "Zn", "Zn", "Zn", "O", "Zn", "O", "Zn", "O", "Zn", "O", "Zn", "O", "Zn", "O", "Zn", "O", "Zn", "O", "Zn", "O", "Zn", "O", "Zn", "O", "Zn", "O", "Zn", "O", "Zn", "O", "Zn", "O", "Zn", "O", "Zn", "O", "Zn", "O", "Zn", "O", "Zn", "O", "Zn", "O", "Zn", "O", "Zn", "O", "Zn", "O", "Zn", "O", "Zn", "O", "Zn", "O", "Zn", "O", "Zn", "O", "Zn", "O", "Zn", "O", "Zn", "O", "Zn", "Zn", "Zn", "Zn", "O", "O", "O", "O", "Zn", "Zn", "Zn", "Zn", "O", "O", "O", "O", "Zn", "Zn", "O", "O", "O", "O", "Zn", "Zn", "Zn", "Zn", "Zn", "Zn", "O", "O", "O", "O", "O", "O", "O", "O", "Zn", "Zn", "Zn", "Zn", "H", "Nb", "Nb", "Nb", "Nb", "H", "H", "H", "H", "H", "H", "Nb", "Nb", "Nb", "Nb", "H", "H", "H", "H", "H", "H", "H", "H", "Nb", "Nb", "Nb", "Nb", "H", "H", "H", "H", "H", "H", "H", "H", "Nb", "Nb", "Nb", "Nb", "H", "H", "H", "H", "H", "H", "H", "H", "Nb", "Nb", "Nb", "Nb", "H", "H", "H", "H", "H", "H", "H", "H", "Nb", "Nb", "Nb", "Nb", "H", "H", "H", "H", "H", "H", "H", "H", "Nb", "Nb", "Nb", "Nb", "H", "H", "H", "H"], "cartesian_positions_angstrom": [[5.594, 1.673, -13.96], [2.356, 1.673, -13.961], [0.892, 6.898, -13.975], [4.13, 6.898, -13.976], [2.401, 10.198, -13.575], [5.64, 10.199, -13.574], [4.087, 4.978, -13.572], [0.849, 4.978, -13.571], [3.818, 3.112, -13.296], [0.579, 3.11, -13.296], [5.904, 8.329, -13.313], [2.665, 8.328, -13.314], [0.784, 9.792, -12.548], [4.023, 9.792, -12.547], [5.702, 4.57, -12.537], [2.463, 4.571, -12.535], [5.414, 2.661, -12.271], [2.175, 2.662, -12.27], [1.066, 7.882, -12.28], [4.305, 7.882, -12.281], [2.246, 0.727, -11.854], [5.486, 0.727, -11.854], [4.242, 5.956, -11.848], [1.002, 5.956, -11.848], [5.945, 7.283, -11.589], [3.774, 2.055, -11.583], [2.706, 7.283, -11.59], [0.535, 2.057, -11.581], [4.742, 5.234, -10.319], [1.503, 5.234, -10.319], [1.736, 10.458, -10.324], [4.975, 10.458, -10.324], [5.153, 3.295, -10.215], [1.322, 8.519, -10.224], [1.914, 3.295, -10.215], [4.56, 8.519, -10.224], [0.124, 0.619, -9.349], [6.354, 5.847, -9.346], [3.115, 5.847, -9.346], [3.362, 0.619, -9.349], [0.274, 2.596, -9.312], [3.513, 2.596, -9.312], [6.201, 7.824, -9.317], [2.963, 7.824, -9.317], [3.319, 3.233, -7.46], [3.157, 8.459, -7.463], [6.396, 8.459, -7.463], [0.081, 3.233, -7.46], [0.037, 10.436, -7.477], [6.44, 5.211, -7.476], [3.201, 5.211, -7.476], [3.276, 10.436, -7.477], [4.894, 0.622, -6.546], [1.582, 5.848, -6.545], [4.821, 5.848, -6.545], [1.656, 0.622, -6.546], [1.696, 2.601, -6.527], [1.542, 7.827, -6.528], [4.78, 7.827, -6.528], [4.935, 2.601, -6.527], [4.86, 0.005, -4.67], [4.851, 8.475, -4.671], [4.857, 5.23, -4.67], [4.865, 3.25, -4.67], [1.621, 0.005, -4.67], [1.612, 8.475, -4.671], [1.618, 5.23, -4.67], [1.626, 3.25, -4.67], [3.239, 7.846, -3.74], [3.239, 5.866, -3.74], [3.239, 2.62, -3.74], [3.239, 0.64, -3.74], [6.478, 7.846, -3.74], [6.478, 5.866, -3.74], [6.478, 2.62, -3.74], [6.478, 0.64, -3.74], [6.478, 0.008, -1.87], [6.478, 8.479, -1.87], [6.478, 5.233, -1.87], [6.478, 3.253, -1.87], [3.239, 0.008, -1.87], [3.239, 8.479, -1.87], [3.239, 5.233, -1.87], [3.239, 3.253, -1.87], [4.858, 7.846, -0.935], [4.858, 5.866, -0.935], [4.858, 2.62, -0.935], [4.858, 0.64, -0.935], [1.619, 7.846, -0.935], [1.619, 5.866, -0.935], [1.619, 2.62, -0.935], [1.619, 0.64, -0.935], [1.619, 0.008, 0.935], [1.619, 8.479, 0.935], [1.619, 5.233, 0.935], [1.619, 3.253, 0.935], [4.858, 0.008, 0.935], [4.858, 8.479, 0.935], [4.858, 5.233, 0.935], [4.858, 3.253, 0.935], [6.478, 7.846, 1.87], [6.478, 5.866, 1.87], [6.478, 2.62, 1.87], [6.478, 0.64, 1.87], [3.239, 7.846, 1.87], [3.239, 5.866, 1.87], [3.239, 2.62, 1.87], [3.239, 0.64, 1.87], [3.239, 0.008, 3.74], [3.239, 8.479, 3.74], [3.239, 5.233, 3.74], [3.239, 3.253, 3.74], [6.478, 0.008, 3.74], [6.478, 8.479, 3.74], [6.478, 5.233, 3.74], [6.478, 3.253, 3.74], [1.621, 7.841, 4.659], [1.618, 5.861, 4.684], [1.619, 2.62, 4.66], [1.621, 0.64, 4.673], [4.86, 7.841, 4.66], [4.856, 5.861, 4.686], [4.857, 2.621, 4.66], [4.86, 0.64, 4.673], [1.647, 10.458, 6.538], [4.881, 10.458, 6.538], [1.614, 5.238, 6.559], [4.844, 5.239, 6.562], [1.602, 3.258, 6.526], [4.838, 3.26, 6.526], [1.678, 8.48, 6.525], [4.913, 8.479, 6.527], [6.458, 2.623, 7.434], [3.22, 2.627, 7.443], [0.058, 7.84, 7.439], [3.295, 7.834, 7.442], [0.026, 0.642, 7.474], [3.265, 0.645, 7.479], [6.467, 5.864, 7.503], [3.225, 5.857, 7.523], [0.066, 10.449, 9.334], [3.304, 10.452, 9.34], [6.403, 3.273, 9.296], [3.164, 3.269, 9.31], [0.18, 8.482, 9.3], [3.41, 8.485, 9.3], [6.433, 5.253, 9.385], [3.184, 5.248, 9.421], [4.79, 2.631, 10.195], [1.543, 2.63, 10.19], [5.031, 7.85, 10.215], [1.795, 7.831, 10.221], [4.932, 0.655, 10.278], [1.688, 0.655, 10.277], [4.806, 5.896, 10.336], [1.554, 5.882, 10.369], [4.554, 3.362, 12.006], [1.254, 3.349, 12.003], [5.505, 8.576, 12.002], [2.287, 8.56, 12.003], [4.875, 0.131, 12.156], [1.606, 0.12, 12.15], [1.106, 5.479, 12.299], [4.755, 5.497, 12.298], [2.852, 4.967, 12.933], [6.173, 3.034, 13.324], [2.93, 2.965, 13.336], [3.842, 8.171, 13.348], [0.603, 8.152, 13.347], [2.686, 1.027, 13.604], [5.918, 1.08, 13.626], [1.286, 2.624, 14.348], [4.531, 2.624, 14.352], [2.268, 7.737, 14.334], [5.511, 7.736, 14.34], [2.832, 5.911, 14.566], [6.061, 5.911, 14.594], [4.296, 0.746, 14.672], [1.057, 0.754, 14.675], [4.264, 9.254, 14.932], [1.022, 9.262, 14.923], [6.056, 3.992, 14.982], [2.815, 3.981, 14.979], [1.182, 5.499, 15.622], [4.414, 5.5, 15.628], [2.686, 0.271, 15.695], [5.93, 0.268, 15.7], [2.685, 8.784, 15.946], [5.932, 8.777, 15.953], [4.39, 3.578, 16.025], [1.171, 3.575, 16.026], [2.742, 6.845, 16.338], [5.981, 6.842, 16.348], [4.368, 1.669, 16.434], [1.127, 1.671, 16.434], [2.78, 3.109, 17.061], [6.019, 3.114, 17.061], [4.308, 8.32, 17.004], [1.071, 8.319, 17.007], [2.741, 1.182, 17.42], [5.983, 1.185, 17.427], [4.361, 6.391, 17.384], [1.126, 6.39, 17.385], [1.138, 4.485, 17.774], [4.376, 4.488, 17.774], [2.746, 9.708, 17.737], [5.986, 9.708, 17.739], [4.368, 0.69, 18.434], [1.13, 0.69, 18.434], [5.98, 5.936, 18.408], [2.741, 5.932, 18.408], [4.36, 9.216, 18.78], [1.122, 9.218, 18.78], [5.988, 4.016, 18.805], [2.751, 4.015, 18.801], [2.765, 2.094, 19.172], [6.003, 2.096, 19.175], [4.352, 7.295, 19.142], [1.112, 7.295, 19.142], [5.989, 8.746, 19.789], [2.75, 8.744, 19.787], [1.127, 3.521, 19.814], [4.365, 3.522, 19.816], [5.97, 6.835, 20.173], [2.731, 6.834, 20.172], [1.145, 1.597, 20.185], [4.387, 1.598, 20.187], [4.416, 10.132, 20.521], [1.176, 10.132, 20.522], [5.934, 4.927, 20.542], [2.695, 4.926, 20.54], [1.11, 6.372, 21.192], [4.348, 6.373, 21.191], [2.766, 1.128, 21.193], [6.005, 1.129, 21.195], [1.071, 4.44, 21.558], [4.312, 4.441, 21.557], [2.796, 9.648, 21.533], [6.036, 9.648, 21.536], [6.012, 7.726, 21.919], [2.774, 7.726, 21.918], [1.097, 2.511, 21.922], [4.336, 2.512, 21.922]]}}, {"contact_face": "(111)", "contact_strains_percent": [0.7, -6.2], "area_angstrom2": 33.8, "formula": "H38Nb20O32Zn32", "electron_barrier_eV": -0.03, "hole_barrier_eV": 2.53, "interface_energy_J_per_m2": 0.9, "rough_electron_barriers_at_the_semiconductors_upper_and_lower_faces_from_the_field_in_its_middle_eV": [-0.14, 0.07], "k_mesh": [6, 6, 1], "largest_force_eV_per_angstrom": 0.015, "relaxation_settled": true, "thickest_mixed_layer_angstrom": 0.0, "contact_atoms": 58, "contact_atoms_over_3.6_angstrom_from_the_semiconductors": 36, "structure_from_the_learned_potential": {"lattice_angstrom": [[3.239, 5.226, 0.0], [-3.239, 5.226, 0.0], [0.002, 4.617, 35.882]], "species": ["H", "H", "H", "H", "H", "H", "H", "H", "Nb", "Nb", "Nb", "Nb", "H", "H", "Zn", "Zn", "O", "O", "O", "O", "Zn", "Zn", "O", "O", "Zn", "Zn", "O", "O", "Zn", "Zn", "Zn", "O", "Zn", "O", "Zn", "O", "Zn", "O", "Zn", "O", "Zn", "O", "Zn", "O", "Zn", "O", "Zn", "O", "Zn", "O", "Zn", "O", "Zn", "O", "Zn", "O", "Zn", "O", "Zn", "O", "Zn", "O", "Zn", "Zn", "O", "O", "Zn", "Zn", "O", "O", "Zn", "Zn", "O", "O", "O", "O", "Zn", "Zn", "H", "H", "H", "H", "Nb", "Nb", "Nb", "Nb", "H", "H", "H", "H", "H", "H", "H", "H", "Nb", "Nb", "Nb", "Nb", "H", "H", "H", "H", "H", "H", "H", "H", "Nb", "Nb", "Nb", "Nb", "H", "H", "H", "H", "H", "H", "H", "H", "Nb", "Nb", "Nb", "Nb"], "cartesian_positions_angstrom": [[-0.005, 0.822, -14.57], [-0.005, 6.048, -14.57], [-1.623, 3.383, -14.432], [1.616, 3.383, -14.432], [1.621, 6.765, -13.256], [-1.618, 6.765, -13.256], [-0.001, 9.174, -13.196], [-0.002, 3.948, -13.196], [0.003, 0.566, -12.686], [0.003, 5.791, -12.685], [-1.624, 3.264, -12.322], [1.614, 3.263, -12.323], [-0.002, 2.27, -11.83], [-0.002, 7.496, -11.83], [-1.618, 5.314, -10.373], [1.62, 5.314, -10.373], [-1.622, 3.223, -10.258], [1.616, 3.223, -10.258], [0.001, 5.835, -9.332], [0.001, 0.609, -9.331], [-0.002, 2.584, -9.303], [-0.002, 7.809, -9.303], [-0.001, 3.225, -7.476], [-0.001, 8.45, -7.476], [-0.001, 5.2, -7.44], [-0.001, 10.426, -7.439], [-1.62, 5.845, -6.544], [1.618, 5.845, -6.544], [1.618, 7.823, -6.523], [-1.621, 7.823, -6.523], [1.619, 5.228, -4.652], [1.619, 3.248, -4.681], [-1.62, 5.229, -4.652], [-1.619, 3.248, -4.681], [0.0, 2.62, -3.74], [0.0, 0.64, -3.74], [0.0, 7.846, -3.74], [0.0, 5.866, -3.74], [0.0, 0.008, -1.87], [0.0, 8.479, -1.87], [0.0, 5.233, -1.87], [0.0, 3.253, -1.87], [1.619, 2.62, -0.935], [-1.619, 5.866, -0.935], [-1.619, 2.62, -0.935], [1.619, 5.866, -0.935], [-1.619, 5.233, 0.935], [-1.619, 3.253, 0.935], [1.619, 5.233, 0.935], [1.619, 3.253, 0.935], [0.0, 7.846, 1.87], [0.0, 5.866, 1.87], [0.0, 2.62, 1.87], [0.0, 0.64, 1.87], [0.0, 5.233, 3.74], [0.0, 3.253, 3.74], [0.0, 0.008, 3.74], [0.0, 8.479, 3.74], [-1.619, 2.615, 4.648], [1.619, 5.861, 4.684], [1.62, 2.615, 4.648], [-1.62, 5.861, 4.684], [1.619, 5.216, 6.53], [-1.62, 5.216, 6.53], [1.621, 3.237, 6.539], [-1.617, 3.238, 6.539], [0.002, 7.818, 7.426], [0.002, 2.593, 7.426], [0.0, 0.617, 7.48], [0.0, 5.843, 7.48], [0.002, 10.444, 9.322], [0.002, 5.218, 9.322], [0.002, 8.458, 9.32], [0.002, 3.232, 9.32], [-1.618, 5.853, 10.256], [1.621, 5.853, 10.256], [-1.617, 7.864, 10.275], [1.622, 7.864, 10.275], [1.625, 4.033, 11.859], [-1.614, 4.033, 11.859], [0.005, 6.767, 11.852], [0.005, 1.542, 11.852], [1.622, 5.895, 12.425], [-1.617, 5.895, 12.425], [0.004, 8.496, 12.664], [0.004, 3.27, 12.664], [0.004, 10.354, 13.242], [0.004, 5.128, 13.242], [-1.614, 7.642, 13.32], [1.624, 7.642, 13.32], [-1.62, 5.976, 14.483], [1.619, 5.976, 14.483], [0.0, 3.364, 14.587], [0.0, 8.59, 14.587], [-1.621, 7.772, 15.262], [-0.002, 5.177, 15.224], [-0.002, 10.403, 15.224], [1.618, 7.772, 15.262], [-1.62, 4.362, 15.965], [-0.0, 1.734, 15.974], [-0.0, 6.96, 15.974], [1.619, 4.362, 15.965], [-1.622, 7.853, 17.233], [-0.002, 5.234, 17.21], [-0.002, 10.459, 17.21], [1.617, 7.853, 17.233], [-0.004, 1.812, 17.944], [-1.623, 4.427, 17.939], [1.615, 4.427, 17.939], [-0.004, 7.038, 17.944], [-0.002, 8.845, 18.683], [1.616, 6.22, 18.662], [-1.622, 6.22, 18.662], [-0.002, 3.619, 18.683], [-0.002, 1.84, 19.925], [-1.62, 4.437, 19.924], [1.619, 4.437, 19.924], [-0.002, 7.065, 19.925], [1.616, 6.256, 20.625], [-0.002, 8.848, 20.68], [-0.002, 3.622, 20.68], [-1.622, 6.256, 20.625]]}, "structure_relaxed_in_r2scan": {"lattice_angstrom": [[3.239, 5.226, 0.0], [-3.239, 5.226, 0.0], [-0.005, 4.645, 35.909]], "species": ["H", "H", "H", "H", "H", "H", "H", "H", "Nb", "Nb", "Nb", "Nb", "H", "H", "Zn", "Zn", "O", "O", "O", "O", "Zn", "Zn", "O", "O", "Zn", "Zn", "O", "O", "Zn", "Zn", "Zn", "O", "Zn", "O", "Zn", "O", "Zn", "O", "Zn", "O", "Zn", "O", "Zn", "O", "Zn", "O", "Zn", "O", "Zn", "O", "Zn", "O", "Zn", "O", "Zn", "O", "Zn", "O", "Zn", "O", "Zn", "O", "Zn", "Zn", "O", "O", "Zn", "Zn", "O", "O", "Zn", "Zn", "O", "O", "O", "O", "Zn", "Zn", "H", "H", "H", "H", "Nb", "Nb", "Nb", "Nb", "H", "H", "H", "H", "H", "H", "H", "H", "Nb", "Nb", "Nb", "Nb", "H", "H", "H", "H", "H", "H", "H", "H", "Nb", "Nb", "Nb", "Nb", "H", "H", "H", "H", "H", "H", "H", "H", "Nb", "Nb", "Nb", "Nb"], "cartesian_positions_angstrom": [[0.0, 0.61, -14.571], [0.0, 5.836, -14.571], [-1.619, 3.221, -14.434], [1.62, 3.221, -14.434], [1.62, 6.716, -13.229], [-1.619, 6.716, -13.229], [0.0, 9.207, -13.153], [0.0, 3.982, -13.153], [0.0, 0.566, -12.686], [0.0, 5.792, -12.686], [-1.619, 3.258, -12.309], [1.62, 3.258, -12.309], [0.0, 2.276, -11.83], [0.0, 7.502, -11.83], [-1.619, 5.395, -10.408], [1.62, 5.395, -10.408], [-1.619, 3.286, -10.259], [1.62, 3.286, -10.259], [0.0, 5.893, -9.334], [0.0, 0.667, -9.334], [0.0, 2.643, -9.316], [0.0, 7.868, -9.316], [0.0, 3.264, -7.46], [0.0, 8.49, -7.46], [0.0, 5.244, -7.479], [0.0, 10.47, -7.479], [-1.619, 5.871, -6.538], [1.62, 5.871, -6.538], [1.62, 7.848, -6.53], [-1.619, 7.848, -6.53], [1.619, 5.236, -4.673], [1.619, 3.256, -4.666], [-1.619, 5.236, -4.673], [-1.619, 3.256, -4.666], [0.0, 2.62, -3.74], [0.0, 0.64, -3.74], [0.0, 7.846, -3.74], [0.0, 5.866, -3.74], [0.0, 0.008, -1.87], [0.0, 8.479, -1.87], [0.0, 5.233, -1.87], [0.0, 3.253, -1.87], [1.619, 2.62, -0.935], [-1.619, 5.866, -0.935], [-1.619, 2.62, -0.935], [1.619, 5.866, -0.935], [-1.619, 5.233, 0.935], [-1.619, 3.253, 0.935], [1.619, 5.233, 0.935], [1.619, 3.253, 0.935], [0.0, 7.846, 1.87], [0.0, 5.866, 1.87], [0.0, 2.62, 1.87], [0.0, 0.64, 1.87], [0.0, 5.233, 3.74], [0.0, 3.253, 3.74], [0.0, 0.008, 3.74], [0.0, 8.479, 3.74], [-1.619, 2.623, 4.664], [1.619, 5.871, 4.671], [1.619, 2.623, 4.664], [-1.62, 5.871, 4.671], [1.618, 5.252, 6.543], [-1.621, 5.252, 6.543], [1.618, 3.274, 6.526], [-1.621, 3.274, 6.526], [-0.002, 7.868, 7.446], [-0.002, 2.642, 7.446], [-0.002, 0.667, 7.476], [-0.002, 5.893, 7.476], [-0.003, 10.522, 9.36], [-0.003, 5.297, 9.36], [-0.003, 8.54, 9.307], [-0.003, 3.314, 9.307], [-1.623, 5.955, 10.268], [1.616, 5.955, 10.268], [-1.622, 7.964, 10.28], [1.616, 7.964, 10.28], [1.616, 4.09, 11.806], [-1.623, 4.09, 11.806], [-0.004, 6.854, 11.864], [-0.004, 1.629, 11.864], [1.616, 5.954, 12.443], [-1.623, 5.954, 12.443], [-0.004, 8.588, 12.679], [-0.004, 3.363, 12.679], [-0.004, 10.402, 13.233], [-0.004, 5.177, 13.233], [-1.623, 7.717, 13.322], [1.616, 7.717, 13.322], [-1.624, 5.971, 14.488], [1.615, 5.971, 14.488], [-0.004, 3.347, 14.578], [-0.004, 8.573, 14.578], [-1.624, 7.758, 15.29], [-0.004, 5.157, 15.228], [-0.004, 10.383, 15.228], [1.615, 7.758, 15.29], [-1.624, 4.322, 15.976], [-0.004, 1.697, 15.991], [-0.004, 6.923, 15.991], [1.615, 4.322, 15.976], [-1.624, 7.742, 17.247], [-0.004, 5.12, 17.208], [-0.004, 10.346, 17.208], [1.615, 7.742, 17.247], [-0.004, 1.677, 17.967], [-1.624, 4.293, 17.953], [1.615, 4.293, 17.953], [-0.004, 6.903, 17.967], [-0.004, 8.704, 18.709], [1.615, 6.071, 18.689], [-1.624, 6.071, 18.689], [-0.004, 3.479, 18.709], [-0.005, 1.68, 19.936], [-1.624, 4.284, 19.943], [1.615, 4.284, 19.943], [-0.005, 6.905, 19.936], [1.615, 6.099, 20.642], [-0.005, 8.68, 20.68], [-0.005, 3.454, 20.68], [-1.624, 6.099, 20.642]]}}], "notes_on_the_results": {"notes": ["at electron barriers under 0.37 eV the Fermi level is inside r²SCAN's own conduction band, whose electrons may hold the barrier up", "the search could add or remove atoms at the chemical potentials given, as if from a reservoir, and the interface energy includes what that gained; had the two crystals been their only source, with pure elements left over, the same cells would give 0.99 J/m², or less if those elements reacted in turn"]}, "run_times": ["structure search with the learned potential PET-MAD, 2 runs (122 to 243 atoms): 630 to 1,148 s each on 16 vCPUs (AMD EPYC).", "r²SCAN relaxation in our DFT code, 2 runs (122 to 243 atoms): 160 to 527 s each on 16 vCPUs (Intel Xeon).", "r²SCAN single point in our DFT code (243 atoms): 1,868 s on 16 vCPUs (Intel Xeon).", "r²SCAN single point in our DFT code (122 atoms): 98 s on 16 vCPUs (Intel Xeon)."]}